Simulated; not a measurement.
{"formula": "Tl2Se3", "space_group": "C2/c", "property": "surface energy and band edges", "of": {"face": "(0 0 1)", "terminations": ["Se, with Se at 1.29 Å and Tl at 1.54 Å beneath it as cut", "Se, with Tl at 0.26 Å beneath it as cut"]}, "method": {"name": "r²SCAN+rVV10 on a slab, with HSE06 for the band edges that are marked so", "program": "dft", "known_error": "In our tests on ten faces, ionisation energies were on average 0.4 eV off in HSE06 and 0.8 in r²SCAN, and up to 1.1 and 1.7 too low (MgO), and seven faces' affinities 0.3 and 0.4 eV off on average, and up to 0.9 and 1.2; the surface energy is untested."}, "notes": ["The cut breaks 10.1 Tl–Se (3.09 to 3.48 Å) and 2.5 Se–Se (2.66 Å) bonds per nm², besides 5.0 Tl–Se (3.64 Å) and 2.5 Tl–Tl (3.47 Å) contacts, for the two new faces together.", "The slab's two sides differ, so its energy and stress are their means, and any pair of numbers is in the order of the terminations.", "The slab is bare and stoichiometric. A learned potential (PET-OMat) chose its cut and starting positions, from which r²SCAN+rVV10 relaxed it, with its middle held. A reconstruction may have been missed.", "The remaining notes are on the crystal's structure and ground state.", "Without spin–orbit coupling, a narrow gap in r²SCAN+rVV10 of a compound of Sb, Te, Hg or Tl can be too wide as well as too narrow."], "caution": "The crystal's structure or ground state is in some doubt; see the notes after the results.", "values": {"mean_surface_energy_J_per_m2": 0.3, "ionisation_energy_eV": [5.04, 4.46], "electron_affinity_eV": [4.25, 3.66], "ionisation_energy_hse06_eV": [5.15, 4.55], "electron_affinity_hse06_eV": [4.08, 3.48], "mean_tensile_surface_stress_averaged_over_directions_N_per_m": 0.2, "outer_atoms_move_out_from_slab_middle_A": [{"Se": -0.13}, {"Se": -0.09}]}, "structure": {"cell": {"a": 12.503, "b": 6.338, "c": 7.442, "beta": 110.74}, "sites": [["Tl", "8f", 0.1104, 0.1724, 0.4719], ["Se", "4e", 0, 0.644, 0.25], ["Se", "8f", 0.1869, 0.3373, 0.0648]], "relaxed_in": "r²SCAN+rVV10", "starting_structure": "a calculated one from the Materials Project", "slab": {"atoms": 30, "thickness_A": 20.9, "surface_cell": {"a": 6.34, "b": 7.01, "gamma": 116.9}}}, "ground_state": {"method": "r²SCAN+rVV10", "program": "dft", "energy_above_hull_meV_per_atom": 36, "magnetic_order": "none"}, "notes_on_the_results": {"notes": ["The values leave out spin–orbit coupling, which takes the crystal's gap from 0.80 to 0.72 eV, and can move both band edges.", "Another cut of this face gives 0.31 J/m².", "The remaining notes are on the crystal's structure and ground state.", "Learned potentials relaxed some other structures of this formula and put them higher, and DFT didn't calculate them, so one may still be lower."]}, "run_times": {"this_property": ["The learned potential PET-OMat, first guess at the structure, which DFT may not use (10 atoms): 7 s on 4 vCPUs (AMD EPYC).", "The learned potential PET-OMat, screening and relaxations of candidate slabs, 3 runs (at most 128 atoms): from 81 s (1 face) to 7.9 min (14 faces) on 16 vCPUs (AMD EPYC), summing to 11 min.", "r²SCAN+rVV10 relaxation in a fixed cell, 10 runs (cell with vacuum): from 40 s (30 atoms, 12 k-points, 7 steps) to 2.8 min (60 atoms, 8 k-points, 9 steps) on 16 vCPUs (AMD EPYC), summing to 14 min.", "r²SCAN+rVV10 single point, 16 runs: from 10 s (30 atoms, 6 k-points, cell with vacuum) to 86 s (40 atoms, 64 k-points, cell with vacuum) on 16 vCPUs (AMD EPYC), summing to 9.9 min.", "r²SCAN+rVV10 single point, 3 runs (10 atoms): from 21 s (128 k-points) to 25 s (112 k-points) on 4 vCPUs (AMD EPYC), summing to 69 s.", "r²SCAN+rVV10 single point with band energies, 3 runs (cell with vacuum): from 51 s (30 atoms, 20 k-points, bands at 20 k-points) to 2.2 min (60 atoms, 15 k-points, bands at 14 k-points) on 16 vCPUs (AMD EPYC), summing to 4.7 min.", "r²SCAN+rVV10 single point with band energies, 2 runs (10 atoms, bands at 1 k-point): 10 s (60 k-points) and 11 s (75 k-points) on 4 vCPUs (AMD EPYC).", "HSE06 single point with band energies (10 atoms, 60 k-points, bands at 9 k-points): 28 s on 16 vCPUs (AMD EPYC).", "HSE06 single point, 3 runs (cell with vacuum): from 44 s (20 atoms, 9 k-points) to 4.7 min (40 atoms, 6 k-points) on 16 vCPUs (AMD EPYC), summing to 7.0 min.", "Together these used 12 vCPU-hours.", "These runs were for 5 cuts of its faces together."]}}